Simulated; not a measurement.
{"formula": "InSb2Se", "space_group": "Cm", "property": "optical response and colour of a metal", "method": {"name": "r²SCAN+rVV10", "program": "dft", "known_error": "In our tests on 21 metals, its reflectance near 633 nm missed the measured one by 4 percentage points in the median, but by 19 to 28 in copper, TiN and AuAl₂, and in an earlier test by 38 in VN."}, "notes": ["The spectrum is that of independent particles, without local fields or spin–orbit coupling. The free electrons' damping isn't calculated, but taken as 0.1 eV. The transitions between bands are smeared by 0.1 eV, and their lifetimes, which would smooth peaks and dips, are left out.", "A reflectance is a flat surface's at normal incidence, and the colour is that of its mirror reflection in daylight. They and ε are means over polarisations. The film is free-standing and has that mean ε, and the sunlight is AM1.5G. The sphere is far smaller than the wavelength, and a value for a range is a mean over photon energy.", "The lowest plasmon is taken as the first energy at which ε₁ rises through zero with an ε₂ under 2, or under 5 if that zero is sharp. The strongest peak of energy loss can lie far higher. Over 8 eV ε₁ often grazes zero, so the plasmon can be many eV wide, and another zero could have counted. Its energy hasn't been tested against measurement."], "structure": {"cell": {"a": 14.335, "b": 4.212, "c": 7.913, "beta": 106.58}, "sites": [["In", "2a", 0, 0, 0], ["In", "2a", 0.2546, 0, 0.7437], ["Sb", "2a", 0.1058, 0, 0.4034], ["Sb", "2a", 0.3578, 0, 0.1379], ["Sb", "2a", 0.4933, 0, 0.4934], ["Sb", "2a", 0.7428, 0, 0.2357], ["Se", "2a", 0.6131, 0, 0.9224], ["Se", "2a", 0.8629, 0, 0.6793]], "relaxed_in": "r²SCAN+rVV10", "starting_structure": "a calculated one from the Alexandria database"}, "values": {"unscreened_plasma_energy_of_free_electrons_eV": 2.66, "least_unscreened_plasma_energy_over_polarisations_eV": 2.26, "polarisation_of_plasmon_and_onset": "in the direction in which the crystal conducts best", "lowest_plasmon_eV": 14.75, "interband_onset_eV": null, "reflectance_percent": {"450 nm": 59, "550 nm": 55, "633 nm": 56, "650 nm": 55}, "permittivity_at_633_nm": {"ε1": 7.3, "ε2": 28}, "interband_ε2": {"0.5 eV": 29, "0.75 eV": 32, "1 eV": 22, "1.25 eV": 21, "1.5 eV": 25, "2 eV": 28, "3 eV": 18, "5 eV": 5.8}, "colour_CIELAB": {"L*": 79, "a*": 1, "b*": -3, "C*": 3}, "sunlight_absorbed_by_an_opaque_piece_percent": 45, "daylight_through_a_10_nm_film_percent": 17, "width_of_hyperbolic_range_eV": 0.0, "absorption_of_a_small_sphere_in_water_um2_per_um3": {"400 to 700 nm": 11, "700 to 1350 nm": 3.7}, "mean_interband_ε2_from_800_to_2500_nm": 25}, "ground_state": {"method": "r²SCAN+rVV10", "program": "dft", "energy_above_hull_meV_per_atom": 95, "magnetic_order": "none"}, "notes_on_the_results": {"notes": ["The free electrons' plasma energy is 2.66 eV (3.1 at 49° from a, 2.6 along b and 2.3 at 32° from c). The plasmon is given for light polarised in the direction in which the crystal conducts best. That polarisation's ε₁ first rises through zero at 0.43 eV, but with an ε₂ of 55 that is too damped to count as a plasmon. The lowest zero that is sharp, or has little loss, is the plasmon at 14.75 eV.", "Up to 8 eV, the mean ε₂ of the transitions between bands has a local peak of 27 at 1.8 eV. For light polarised in the direction in which the crystal conducts best, the ε₂ of the transitions between bands is already over 1 at 0.3 eV, the lowest energy that is looked at, so no onset is given. A clear window, in which it stays under 1 just above the plasmon, is looked for only where the plasmon lies under 5 eV.", "At 633 nm, depending on the polarisation, the reflectance runs from 54 to 58%, a contrast of 4 points.", "The absorption of a small sphere of it in water has no strong, clear peak between 0.5 and 5 eV, but rises to 92 μm² per μm³ by 5 eV. The sphere's plasmon needs ε₁ near −3.5 and a small ε₂.", "From 2.09 eV to 2.70 eV, ε₁ is negative for one polarisation and positive for another, and that is the widest of several such stretches. But to count as hyperbolic it has to be larger in size than ε₂ in both, and no such range is 0.05 eV wide. Within that stretch it comes nearest at 2.55 eV, where ε is −6.7 + 24i at 43° from c and 8.2 + 28i at 26° from a."]}, "run_times": {"this_property": ["r²SCAN+rVV10 single point with independent-particle optics (8 atoms, 288 k-points, 123 bands, k·p interpolation between the k-points): 51 s on 16 vCPUs (AMD EPYC)."]}}